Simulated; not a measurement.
{"fragment": "cyclo[C(CH3)CH2CH2CHCH]", "formula": "C6H9", "face": "Ir(211)", "about": "Part of a network of reactions for the thermal atomic layer deposition of Ir on itself. The slab was cut from the crystal at rev-vdW-DF2's lattice (a = 3.859 Å), and is 8.5 Å thick, with its lowest 50% of atoms held. It has (111) terraces three atoms wide, between (100) steps. In rev-vdW-DF2's tests of this slab with Cl, CO and an adatom, a finer k-mesh than the energies' moved an energy of adsorption by up to 0.008 eV (0.4%), a wider cell (where the site was the same) by 0.009 eV (0.5%), and more held layers by 0.02 eV (1.2%), where the percentages are of those energies' mean size.", "method": "Plane-wave PAW DFT. rev-vdW-DF2 made the structures and vibrations, from starts that learned potentials proposed, and r²SCAN+rVV10, optB88-vdW and RPBE are single points on those structures. optB88-vdW is close kin to rev-vdW-DF2, so their agreement shows little, and RPBE has no dispersion, so it binds large fragments too weakly. A star marks what is adsorbed. Each fragment is alone in its cell on a clean face, where a film that grows is crowded and rough. Energies are electronic, with no zero-point energy unless they say so. The slab is Ir72, with its lowest 36 atoms held, in a cell of 1.09 nm² by 25 Å, with a dipole correction. Its k-mesh is 2×2 shifted for structures and 3×3 shifted for energies, which are extrapolated from a Gaussian smearing of 0.2 eV. Each energy had a search for lower electronic states. rev-vdW-DF2's also tested for a magnet, and the other methods have spin only where it found one. Free molecules and solids were relaxed in rev-vdW-DF2 too, in cells and meshes of their own, and each method has one cutoff for them and the slab. Atoms count as bonded within 1.22 times the sum of their covalent radii plus 0.1 Å, and hollows of different stacking aren't told apart. Wavenumbers are with the slab held still, so by the reduced mass the stretch of a bond to one of its atoms is too low, by up to about half where that atom is much the lighter.", "search": "The learned potential PET-MAD relaxed 112 starts, which were made by docking it at random sites. It then tried 96 changes to the lowest. Another learned potential relaxed 144 more starts. DFT relaxed 5 of the proposed structures.", "known_errors": ["Against 9 binding energies of H, O and small molecules on Ru, Rh and Ir, derived from measurements, the mean absolute error was 0.33 eV (29% of the mean size) in rev-vdW-DF2, 0.49 (43%) in r²SCAN+rVV10, 0.33 (29%) in optB88-vdW and 0.29 (25%) in RPBE. In rev-vdW-DF2, all of them were too strong. RPBE's error is mostly that of NH₃ and two alkanes, which it binds too weakly or not at all. In rev-vdW-DF2, 7 differences between them of over 0.2 eV (0.61 on average) were 25% off, and 100% had the right sign. So rev-vdW-DF2 missed our pass mark (0.2 eV and 25%, with differences under 50% off and 85% right in sign). Trends between faces are barely tested. No measured case had a halogen, a precursor or a large ligand, or was on Mo or a compound.", "A random 75 early fragments were searched again, about three times as hard and from another seed. In rev-vdW-DF2 that found a state over 0.1 eV lower (3% of a mean formation energy) in 6 of them, by at most 0.8 eV. The larger ones among them had had about 50 to 65 starts on PET-MAD, where later ones have 112."], "first_starts_that_became_something_else_on_PET-MAD": {"cyclo[C(CH3)CCHCH2CH2]* + H*": 12, "cyclo[C(CH3)CH2CH2CCH]* + H*": 1}, "formation_energy_eV": {"reaction": "6 CH4(g) → cyclo[C(CH3)CH2CH2CHCH]* + 7.5 H2(g)", "rev-vdW-DF2": 3.13, "r²SCAN+rVV10": 3.5, "optB88-vdW": 3.17, "RPBE": 5.15, "range": "2.02 eV, 54% of their mean size (0.37 eV without RPBE)", "signs": "agree"}, "in_rev-vdW-DF2": {"bonded": "C to 1 Ir (×3)", "bonds_to_the_slab_Å": {"C5–Ir(s)": [2.18], "C6–Ir(s)": [2.22], "C8–Ir(s)": [2.11]}, "own_bonds_Å": {"C1–C5": 1.51, "C5–C6": 1.44, "C6–C8": 1.48, "C8–C10": 1.54, "C5–C13": 1.53, "C10–C13": 1.55}, "bader_charge_e": -0.03, "bader_charges_e": {"C1": 0.02, "C5": -0.07, "C6": -0.1, "C8": -0.11, "C10": 0.04, "C13": 0.03}, "work_function_eV": {"clean": 5.53, "with_it": 4.61}, "d_band_centre_of_the_bonded_atoms_when_clean_eV": -1.9, "largest_move_of_a_slab_atom_Å": 0.1, "wavenumbers_cm-1": "47 63 83 172 179 197 225 322 369 445 539 599 671 783 824 839 878 908 915 971 990 1007 1025 1111 1137 1188 1206 1210 1252 1283 1345 1372 1415 1417 1429 1434 2887 2906 2926 2933 2957 2979 2995 2995 3061", "poses_and_their_eV_above_it_on_the_structures_mesh": [["C to 1 Ir (×3)", 0.0], ["C to 1 Ir (×2); C to 2 Ir", 0.01], ["C to 1 Ir (×4); H to 1 Ir", 0.07], ["C to 1 Ir (×4); H to 1 Ir", 0.09]], "structure_Å": "C1 0.00 0.00 2.85; H2 0.92 0.44 2.44; H3 0.02 0.15 3.95; H4 0.02 -1.09 2.68; C5 -1.24 0.63 2.27; C6 -1.29 2.01 1.87; H7 -0.42 2.66 1.80; C8 -2.66 2.55 2.01; H9 -2.73 3.61 2.29; C10 -3.40 1.56 2.93; H11 -4.47 1.44 2.69; H12 -3.34 1.95 3.96; C13 -2.60 0.23 2.83; H14 -3.11 -0.51 2.20; H15 -2.48 -0.23 3.83; Ir(s) -1.23 0.70 0.09; Ir(s) -3.40 2.37 0.05"}, "run_times": ["a search for a fragment's poses with the learned potential PET-MAD (87 atoms): 791 s on 16 vCPUs (Intel Xeon).", "relaxations with a learned potential, and not DFT (87 atoms): 24 s on one shared H100.", "rev-vdW-DF2 relaxation of a slab, 6 runs (72 to 87 atoms): 37 to 400 s each on 16 vCPUs (AMD EPYC, Intel Xeon).", "rev-vdW-DF2 single point on a slab, with a search for lower electronic states, 3 runs (72 to 87 atoms): 23 to 1,084 s each on 16 vCPUs (AMD EPYC, Intel Xeon).", "r²SCAN+rVV10 single point on a slab, with a search for lower electronic states, 2 runs (72 to 87 atoms): 120 to 260 s each on 16 vCPUs (AMD EPYC, Intel Xeon).", "optB88-vdW single point on a slab, with a search for lower electronic states, 2 runs (72 to 87 atoms): 48 to 96 s each on 16 vCPUs (AMD EPYC).", "RPBE single point on a slab, with a search for lower electronic states, 2 runs (72 to 87 atoms): 37 to 62 s each on 16 vCPUs (AMD EPYC).", "rev-vdW-DF2 force constants of an adsorbate by finite differences in the DFT code, 3 runs (87 atoms): 546 to 689 s each on 16 vCPUs (AMD EPYC)."]}